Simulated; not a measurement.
{"title": "First ligand exchange, on α-cristobalite SiO₂(101) with 4.9 single silanols per nm²: GeF₄ binds at O–H and loses F as HF", "sort": "first ligand exchange", "process": "Steps of this sort occur in a precursor's half-cycle of atomic layer deposition. These molecules and this surface are one of many combinations that were calculated for comparison, and need not be a working process.", "equation": "O–H* + GeF₄ → O–GeF₃* + HF", "notation": "A star marks what is bound to the surface.", "surface": "α-cristobalite SiO₂(101) with 4.9 single silanols per nm²", "molecules": ["GeF₄, germanium tetrafluoride", "HF, hydrogen fluoride"], "series": [{"series": "on several surfaces: GeF₄ binds at X–H and loses F as HF", "what_changes": "the surface", "here": "α-cristobalite SiO₂(101) with 4.9 single silanols per nm²"}, {"series": "on α-cristobalite SiO₂(101) with 4.9 single silanols per nm²: MF₄ binds at O–H and loses F as HF", "what_changes": "the central atom M", "here": "Ge"}, {"series": "on α-cristobalite SiO₂(101) with 4.9 single silanols per nm²: GeL₄ binds at O–H and loses L as HL", "what_changes": "the ligand L", "here": "F"}], "method": {"slab": "The slab was cut from the bulk crystal, with two sheets of tetrahedra. Its lowest layers are held at the bulk's places, and their cut bonds are capped with H. Its top was annealed with the learned potential PET-MAD-S 1.6, and r²SCAN+rVV10 then chose among several forms. The cell has r²SCAN+rVV10's own lattice constants. For this record DFT relaxed all but the 40 held atoms of the slab's 112 (Si₃₂H₁₆O₆₄), in a periodic cell of 12.86 by 12.86 Å at 99° (1.63 nm²) that is 25 Å high. Any DFT that went into making the slab beforehand, as for its lattice constants, was done in our DFT code, another plane-wave PAW code.", "dft": "Plane-wave PAW DFT in VASP 6.6.1, with a cutoff of 500 eV, the Γ point alone, Gaussian smearing of 0.01 eV and a dipole correction. Each gas is one molecule in a box, at the same cutoff. The PAW datasets are VASP's F_GW_new, Ge_d, H_GW, O_GW_new and Si, whose projectors are applied in real space on slabs. Structures were converged on r²SCAN+rVV10's own forces, to 0.03 eV/Å unless a doubt says otherwise, by our optimiser, in which a learned potential only chooses the next point. Each energy is then a single point from a fresh start, with its total moment held at a whole number. Where a closed shell on a slab had orbitals that polarise easily, or a narrow gap, a start with opposed moments was tried too, and a triplet if that won, if the gap was narrow or, in r²SCAN+rVV10, if one atom had filled and empty levels close together. A molecule with a small gap was tried at other total moments. Other methods began from r²SCAN+rVV10's moments, and on a slab kept an open shell's total. The lowest state is given, and that search can miss a lower one. The values in HSE06-D3(BJ), rev-vdW-DF2 and RPBE are such single points on r²SCAN+rVV10's structures, and not those methods' own minima or saddles. RPBE has no dispersion term, so can put a state that dispersion binds, as it does a large adsorbed molecule, far too high. Short launches in RPBE start each run, seed its spins, and print the charges of r²SCAN+rVV10's orbitals, which they then hold still. Their energies and forces, of which VASP can warn, aren't used.", "search": "Paths were searched with the potential PET-MAD (PET-MAD-S 1.6, learned from r²SCAN without spin), with D3(BJ) added. From 8 choices of reacting atoms it relaxed 204 poses with the bonds half made, tried to climb from 32 of them to saddles, and drove the bonds from 20 other starts, and found 51 paths, repeats included. The choices were of these sorts: at an OH bonded to one Si, with that group's own hydrogen; at an OH bonded to one Si, whose proton is passed on by an OH bonded to one Si. A second learned potential made 165 further searches for saddles and relaxed 200 poses of the adsorbed gas. The path that is given began as the second potential's proposal. 9 of the lowest paths were then tried in DFT. The record gives one that runs downhill from the gas if there is one, and otherwise the lowest, preferring those without side reactions. Each saddle has a negative curvature in DFT, and was followed down on both sides. A lower path, or another reaction altogether, may exist. Any barrier between the gas and the path's start wasn't searched for in DFT.", "clusters": "A value “on a cluster” is the slab's in HSE06-D3(BJ), plus the named method's less HSE06-D3(BJ)'s on H8F4GeO2Si2, which is cut from each structure around the reacting atoms, with H on its 6 cut bonds. A gas is its own cluster. Those runs are PySCF's, all-electron and scalar-relativistic (X2C), with density fitting and no counterpoise correction. The functionals are in x2c-TZVPPall with added diffuse functions, and the VV10 and rVV10 terms are evaluated on densities that were converged without them. CCSD(T) is on restricted Hartree–Fock orbitals in x2c-TZVPPall, with a frozen core, and without the empty natural orbitals that MP2 and HSE06 hardly fill. MP2 adds those orbitals and the step to x2c-QZVPPall with diffuse functions, without extrapolating. Whatever the cluster leaves out, such as most of a molecule's binding by dispersion, stays the hybrid's. As a test of the cut, the change from r²SCAN+rVV10 to HSE06-D3(BJ) in the reaction energy differs by 0.00 eV between cluster and slab, or 3% of that value. In six other cases, ωB97M-V's values on a cluster lay a mean 0.07 eV (6%) from its values on the whole slab in our DFT code, mostly binding more, and 0.19 eV (25%) for one adsorption.", "zero_point_terms": "They are harmonic, from the vibrations of 11 atoms at and around the reacting bonds, with all the others held. Each is for r²SCAN+rVV10's own states, and needn't suit a method whose value is between others. DFT's are from central differences of 0.03 Å, which soften the turning of an X–H, so that a free H₂'s or HF's reads up to about 200i cm⁻¹. "}, "known_errors": ["This sort of step missed our check against measurements. Against 4 measured apparent activation energies, of silanes with silica's OH and of water with Al–CH₃, with zero-point terms added, r²SCAN+rVV10 was off by 0.27 eV on average (31% of their mean size), and too low in 2. On the same structures the error was 0.26 eV (30%) in HSE06-D3(BJ), 0.28 eV (33%) in rev-vdW-DF2, 0.48 eV (56%) in RPBE. Of 5 differences over 0.3 eV between those cases, r²SCAN+rVV10 had the right sign in 3, and was off by 0.45 eV (55%) on average. One reference was measured in supercritical CO₂, and one is our slope through two measured rates. No barrier of a metal precursor, or on a nitride, was checked. As a rough test of energies, one molecule's ligand exchanges in r²SCAN+rVV10 released this share of a whole cycle's measured heat, which includes the film's condensation: 72% for Al₂O₃. These checks, and any counts of repeated searches, are from calculations in our DFT code, another code. On our DFT code's structures for 81 cases, VASP's barriers and energies differed from that code's by a mean 0.016 eV in r²SCAN+rVV10 (1.4% of their mean size), by 0.009 eV or less in HSE06-D3(BJ) and RPBE (under 1%), and by 0.031 eV in rev-vdW-DF2 (3%). In the 38 quickest of 64 cases that were repeated whole, r²SCAN+rVV10's values differed by a median 0.013 eV (1%). But three of those searches ended with another path or site, and had values up to fourfold, or 1.5 eV, apart.", "In 97 random steps of this kind, searched with one potential, a second search with twice the tries found a path more than 0.1 eV lower, or one with no barrier, in 16, where barriers averaged 0.9 eV. Three slower ones hadn't ended, and neither search can find a mechanism that wasn't among its routes.", "In our DFT code, a finer k-mesh moved barriers and reaction energies by under 0.01 eV on average (under 1%), and by 0.17 eV at most.", "Energies are electronic ones, extrapolated to no smearing, with no zero-point, thermal or entropy terms and no spin–orbit coupling. They hold for this slab and coverage, and the slab's size wasn't varied for this case."], "reacting_bonds": {"site_and_mechanism": "at an OH bonded to one Si, whose proton is passed on by an OH bonded to one Si", "bonds_to_form": ["H101–F115", "Ge113–O105", "H109–O97"], "bonds_to_break": ["O97–H101", "Ge113–F115", "O105–H109"]}, "outcome": "One saddle was found on the path. After that the atoms had to be dragged into the product's bonding, and fell out of it when they were let go, so the path's end is no minimum. The path's largest rise is from intermediate 1 to the products apart.", "values": [{"quantity": "barrier, for a part of the step", "definition": "The energy of the saddle less that of the path's start.", "eV": {"r²SCAN+rVV10": 0.53, "CCSD(T) on a cluster": 0.57, "HSE06-D3(BJ)": 0.52, "rev-vdW-DF2": 0.44, "RPBE": 0.51, "ωB97M-V on a cluster": 0.56}, "agreement": "The slab's 3 methods with dispersion span 0.09 eV, or 17% of r²SCAN+rVV10's value.", "zero_point_term_to_add_eV": {"r²SCAN+rVV10": -0.05}}, {"quantity": "saddle's energy from the gas, for a part of the step", "definition": "The energy of the saddle less that of the reactants apart. It's negative where the saddle lies below the gas's level.", "eV": {"r²SCAN+rVV10": -0.21, "CCSD(T) on a cluster": 0.1, "HSE06-D3(BJ)": -0.01, "rev-vdW-DF2": -0.03, "RPBE": 0.8, "ωB97M-V on a cluster": -0.03}, "agreement": "The slab's 3 methods with dispersion agree on the sign, and span 0.20 eV, or 95% of r²SCAN+rVV10's value. RPBE, without dispersion, has the opposite sign to r²SCAN+rVV10. CCSD(T) on a cluster has the opposite sign to r²SCAN+rVV10.", "zero_point_term_to_add_eV": {"r²SCAN+rVV10": -0.01}}, {"quantity": "largest rise", "definition": "Each method's own largest rise from one state to a later one, between the reactants and the products, among the states that it calculated. In r²SCAN+rVV10 it's from intermediate 1 to the products apart.", "eV": {"r²SCAN+rVV10": 0.63, "CCSD(T) on a cluster": 0.57, "HSE06-D3(BJ)": 0.52, "rev-vdW-DF2": 0.52, "RPBE": 0.8, "ωB97M-V on a cluster": 0.56}, "agreement": "The slab's 3 methods with dispersion span 0.11 eV, or 17% of r²SCAN+rVV10's value.", "zero_point_term_to_add_eV": {"r²SCAN+rVV10": -0.1}}, {"quantity": "adsorption energy", "definition": "The energy of the path's start less that of the reactants apart. It's negative where the gas binds, before it reacts. Places near the reacting sites were searched, and DFT also began from the lowest pose of a separate search over the whole face.", "eV": {"r²SCAN+rVV10": -0.74, "CCSD(T) on a cluster": -0.47, "HSE06-D3(BJ)": -0.53, "rev-vdW-DF2": -0.47, "RPBE": 0.29, "ωB97M-V on a cluster": -0.59}, "agreement": "The slab's 3 methods with dispersion agree on the sign, and span 0.27 eV, or 36% of r²SCAN+rVV10's value. RPBE, without dispersion, has the opposite sign to r²SCAN+rVV10.", "zero_point_term_to_add_eV": {"r²SCAN+rVV10": 0.04}}, {"quantity": "reaction energy", "definition": "The energy of the products apart less that of the reactants apart. It's negative where the step releases energy. The surface after was relaxed from this path's end, and may not be in its lowest form.", "eV": {"r²SCAN+rVV10": -0.17, "CCSD(T) on a cluster": -0.26, "HSE06-D3(BJ)": -0.23, "rev-vdW-DF2": -0.09, "RPBE": 0.15, "ωB97M-V on a cluster": -0.21}, "agreement": "The slab's 3 methods with dispersion agree on the sign, and span 0.14 eV, or 82% of r²SCAN+rVV10's value. RPBE, without dispersion, has the opposite sign to r²SCAN+rVV10.", "zero_point_term_to_add_eV": {"r²SCAN+rVV10": -0.07}}], "notes": ["Where two minima follow each other on the path, the saddle between them wasn't located. They can differ in conformation or in bonding.", "A separate search over sites and conformers found no product of this equation alone that lies more than 0.05 eV below this path's.", "No rate is given, since the barrier or the vibrations that were calculated don't support one.", "HSE06-D3(BJ)'s exact exchange is on VASP's coarser grid (PRECFOCK = Fast). "], "states": {"about": "All of these are r²SCAN+rVV10's, unless a key names another method. An atom's number is its place in the cell, and a bonded neighbour is any atom within about 1.3 times the sum of the covalent radii, which at a saddle can be a mere contact. Energies count from the surface before the step, with any arriving gas far away. An imaginary wavenumber is from DFT's curvature along a direction that the optimiser's model gave, so its size is roughly a lower limit. Stiff vibrations are the harmonic ones above 1300 cm⁻¹, of the atoms around the reacting bonds alone. A slab's gap and edges are those of the whole thin slab at its k-points, surface states and underside included, so they aren't the material's own. Where a molecule has no bound empty level, its LUMO is a state of its box. The dipole is the whole cell's, and is positive where its positive end is on top. Bader's charges are from VASP's smooth valence density, in basins that critic2 found, and in tests lay up to 0.23 e from those of our DFT code (about 6% of Si's, and 10% of H's). ", "in_order": [{"state": "the surface before the step", "is": "a minimum", "lengths_Å": {"H109–O97": 2.53, "O97–H101": 0.97, "O105–H109": 0.96}, "stiff_vibrations_per_cm": [3697, 3772], "bonded_neighbours_Å": {"O97": "H101 0.97, Si73 1.63", "H101": "O97 0.97", "O105": "H109 0.96, Si81 1.63", "H109": "O105 0.96"}, "bader_charges_e": {"O97": -1.5, "H101": 0.69, "O105": -1.47, "H109": 0.68}, "gap_eV": {"r²SCAN+rVV10": 6.71, "HSE06-D3(BJ)": 7.75}, "band_edges_from_the_vacuum_eV": {"r²SCAN+rVV10": {"highest_filled": -8.31, "lowest_empty": -1.6}, "HSE06-D3(BJ)": {"highest_filled": -9.19, "lowest_empty": -1.44}}, "dipole_e_Å": -0.1}, {"state": "the arriving gas", "is": "a molecule of GeF₄", "lengths_Å": {"Ge113–F115": 1.69}, "bonded_neighbours_Å": {"Ge113": "F117 1.69, F114 1.69, F115 1.69, F116 1.69", "F115": "Ge113 1.69"}, "bader_charges_e": {"Ge113": 2.69, "F115": -0.67}, "homo_lumo_gap_eV": {"r²SCAN+rVV10": 8.14, "HSE06-D3(BJ)": 9.74}}, {"state": "the path's start", "is": "a minimum", "energy_eV": -0.74, "lengths_Å": {"H101–F115": 2.08, "Ge113–O105": 2.08, "H109–O97": 2.16, "O97–H101": 0.96, "Ge113–F115": 1.75, "O105–H109": 0.98}, "stiff_vibrations_per_cm": [3521, 3772], "bonded_neighbours_Å": {"O97": "H101 0.96, Si73 1.63", "H101": "O97 0.96", "O105": "H109 0.98, Si81 1.68, Ge113 2.08", "H109": "O105 0.98", "Ge113": "F116 1.71, F114 1.73, F117 1.74, F115 1.75, O105 2.08", "F115": "Ge113 1.75"}, "bader_charges_e": {"O97": -1.47, "H101": 0.68, "O105": -1.45, "H109": 0.71, "Ge113": 2.7, "F115": -0.72, "sum over the atoms from the gas": -0.13}, "gap_eV": {"r²SCAN+rVV10": 5.91, "HSE06-D3(BJ)": 7.18}, "dipole_e_Å": -0.62}, {"state": "the saddle", "is": "a saddle", "energy_eV": -0.21, "lengths_Å": {"H101–F115": 1.56, "Ge113–O105": 1.82, "H109–O97": 1.06, "O97–H101": 1.01, "Ge113–F115": 1.83, "O105–H109": 1.52}, "angles_deg": {"O97–H101–F115": 137, "Ge113–F115–H101": 124, "F115–Ge113–O105": 87, "H109–O105–Ge113": 109, "H101–O97–H109": 97, "O105–H109–O97": 163}, "stiff_vibrations_per_cm": [1647, 2277, 3057], "bonded_neighbours_Å": {"O97": "H101 1.01, H109 1.06, Si73 1.71", "H101": "O97 1.01", "O105": "Si81 1.65, Ge113 1.82", "H109": "O97 1.06", "Ge113": "F116 1.71, F114 1.75, F117 1.77, F115 1.83, O105 1.82", "F115": "Ge113 1.83"}, "bader_charges_e": {"O97": -1.5, "H101": 0.76, "O105": -1.45, "H109": 0.71, "Ge113": 2.7, "F115": -0.74}, "gap_eV": {"r²SCAN+rVV10": 6.37, "HSE06-D3(BJ)": 7.56}, "dipole_e_Å": -0.73}, {"state": "intermediate 1", "is": "a minimum", "energy_eV": -0.8, "lengths_Å": {"H101–F115": 0.99, "Ge113–O105": 1.73, "H109–O97": 0.98, "O97–H101": 1.47, "Ge113–F115": 2.17, "O105–H109": 3.71}, "stiff_vibrations_per_cm": [2675, 3452], "bonded_neighbours_Å": {"O97": "H109 0.98, Si73 1.66", "H101": "F115 0.99", "O105": "Si81 1.62, Ge113 1.73", "H109": "O97 0.98", "Ge113": "F116 1.70, F114 1.73, F117 1.75, F115 2.17, O105 1.73", "F115": "H101 0.99, Ge113 2.17"}, "bader_charges_e": {"O97": -1.48, "H101": 0.76, "O105": -1.44, "H109": 0.7, "Ge113": 2.68, "F115": -0.78}, "gap_eV": {"r²SCAN+rVV10": 6.16, "HSE06-D3(BJ)": 7.41}, "dipole_e_Å": -0.42}, {"state": "the path's end", "is": "no minimum, but the point to which the atoms were dragged", "energy_eV": -0.21, "lengths_Å": {"H101–F115": 0.92, "Ge113–O105": 1.71, "H109–O97": 0.97, "O97–H101": 4.34, "Ge113–F115": 3.92, "O105–H109": 3.6}}, {"state": "the surface after the step", "is": "a minimum", "lengths_Å": {"Ge113–O105": 1.71, "H109–O97": 0.97, "O105–H109": 3.59}, "stiff_vibrations_per_cm": [3751], "bonded_neighbours_Å": {"O97": "H109 0.97, Si73 1.62", "O105": "Si81 1.64, Ge113 1.71", "H109": "O97 0.97", "Ge113": "F116 1.70, F114 1.70, F117 1.72, O105 1.71"}, "bader_charges_e": {"O97": -1.48, "O105": -1.41, "H109": 0.68, "Ge113": 2.65}, "gap_eV": {"r²SCAN+rVV10": 5.58, "HSE06-D3(BJ)": 6.89}, "band_edges_from_the_vacuum_eV": {"r²SCAN+rVV10": {"highest_filled": -8.32, "lowest_empty": -2.73}, "HSE06-D3(BJ)": {"highest_filled": -9.25, "lowest_empty": -2.35}}, "dipole_e_Å": -0.16}, {"state": "the leaving gas", "is": "a molecule of HF", "lengths_Å": {"H101–F115": 0.92}, "stiff_vibrations_per_cm": [4049], "bonded_neighbours_Å": {"H101": "F115 0.92", "F115": "H101 0.92"}, "bader_charges_e": {"H101": 0.77, "F115": -0.77}, "homo_lumo_gap_eV": {"r²SCAN+rVV10": 9.72, "HSE06-D3(BJ)": 10.72}}]}, "structures": {"about": "Positions in Å of the reacting groups and the atoms that hold them, with the vacuum along +z. The slab is periodic in its plane, so two bonded atoms may be printed a cell apart. The minima and saddles are r²SCAN+rVV10's.", "the path's start": "Si73 4.91 7.46 12.33; Si81 5.08 12.23 12.70; O97 5.02 8.33 13.71; H101 4.36 8.23 14.40; O105 4.76 11.40 14.14; H109 5.01 10.45 14.09; Ge113 3.31 11.49 15.62; F114 1.79 11.48 16.46; F115 3.28 9.77 15.30; F116 4.49 11.62 16.84; F117 3.14 13.13 15.06", "the saddle": "Si73 4.88 7.52 12.28; Si81 5.05 12.12 12.72; O97 5.02 8.52 13.67; H101 4.76 8.44 14.65; O105 4.90 11.05 13.97; H109 5.04 9.57 13.63; Ge113 4.20 11.21 15.64; F114 2.52 10.81 15.93; F115 4.53 9.41 15.84; F116 5.23 11.57 16.96; F117 3.77 12.89 15.30", "the surface after the step": "Si73 4.94 7.46 12.39; Si81 5.07 12.34 12.74; O97 5.09 8.05 13.89; O105 4.90 11.63 14.20; H109 5.98 8.20 14.22; Ge113 3.99 11.93 15.61; F114 2.98 10.63 16.05; F116 5.01 12.19 16.94; F117 3.00 13.33 15.51"}, "run_times": ["search for the step's paths with the learned potential PET-MAD and D3(BJ) (117 atoms): 4,210 s on 16 vCPUs (AMD EPYC).", "first guesses at the step's saddles with the learned potential PET-MAD and D3(BJ) (117 atoms): 470 s on 16 vCPUs (AMD EPYC).", "searches for saddles and their ends with a learned potential, and not DFT, 3 runs (117 atoms): 26 to 304 s each on one shared H100.", "relaxations with a learned potential, and not DFT, 2 runs (115 to 117 atoms): 31 to 45 s each on one shared H100.", "checks of the proposed structures with the learned potential PET-MAD and D3(BJ), 2 runs (117 atoms): 41 to 251 s each on 8 vCPUs (AMD EPYC).", "search for the lowest product with the learned potential PET-MAD and D3(BJ) (117 atoms): 613 s on 16 vCPUs (AMD EPYC).", "single points of a molecule or a capped cluster in HSE06-D3(BJ), ωB97M-V, r²SCAN+rVV10, in a triple-zeta basis, in PySCF, 7 runs (2 to 17 atoms): 6 to 160 s each on 8 vCPUs (AMD EPYC, Intel Xeon).", "CCSD(T) of a molecule or a capped cluster in a triple-zeta basis, with MP2 in a quadruple-zeta one, in PySCF, 3 runs (2 to 12 atoms): 5 to 76 s each on 8 vCPUs (AMD EPYC, Intel Xeon).", "CCSD(T) of a molecule or a capped cluster in a triple-zeta basis, with MP2 in a quadruple-zeta one, in PySCF, 4 runs (15 to 17 atoms): 623 to 2,273 s each on 16 vCPUs (AMD EPYC, Intel Xeon)."]}